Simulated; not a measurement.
{"material": "amorphous SiO₂/largely crystalline HfO₂ with an oxide layer of 50% Sc and 50% W", "family": "dipole layers between amorphous silica and largely crystalline hafnia", "design": {"dopant": "W", "codopant": "Sc", "share": 50}, "added_cations_1e14_per_cm2": {"Sc": 3.63, "W": 3.63}, "method": "Learned potentials made this structure. NEP89 quenched the two films, and PET-MAD relaxed them, and then, with every mass set to 25 u, melted the middle of the stack at 5000 K, held it at 3200 K for 4.5 ps, cooled it to 1400 K in 9 ps and then to 100 K, and relaxed it. r²SCAN at 500 eV (PAW, Γ point, dipole correction) then relaxed it for up to 12 steps, towards 0.12 eV/Å. Atoms tagged 0 stayed where the potentials put them, and those tagged 2 moved as one body. The undoped stacks' and crystalline oxides' values were calculated beforehand in the DFT code, with the same PAW files. A threshold shift is the vacuum step of a blank, which is the same stack with a layer of HfO₂, less this stack's.", "check_against_measurements": "This method missed its check: for six elements, differences between mean shifts were 0.32 V off, where 0.25 was allowed and predicting no change gives 0.44. That supports a large change's direction, and not its size. The other quantities are unchecked. Measured with Sc alone, in other stacks: −0.05 V for a whole film of its oxide, with fixed charge taken out (Adachi et al., ECS Transactions 11(4), 157, 2007). No measured shift was compared for W.", "limits": "There is no silicon channel, gate metal or fixed charge, and the layer was put at the interface by hand. The potentials have no explicit long-range electrostatics. PET-MAD's energies favour large dipoles more than r²SCAN's do, so it probably exaggerates differences between layers. The slab's free faces can set its gap. The melt's height is fixed by an assumed volume for each oxide, which the added thickness mostly repeats.", "note": "This is one small glass. Its step scatters from glass to glass by 0.6 to 1.2 V, depending on the layer, so only the mean of many is a prediction. A state's shares are as the DFT code divides it among the atoms, and another division would give other shares.", "zero_of_the_shifts": "The blank only adds HfO₂ to HfO₂, which should shift nothing, yet its vacuum step lies 0.26 ± 0.05 V from that of the stack with no layer, for an unknown cause. So the zero of these shifts is unsure by about that much, and those from the blank were mostly more negative than the measured ones. This layer's mean shift is negative from the blank and positive from the stack with no layer, so the calculation doesn't show which way it moves a threshold.", "threshold_shift_of_all_cells_V": {"mean": -0.121, "standard_error": 0.074, "cells": 128, "mean_from_the_stack_with_no_layer": 0.144}, "r2SCAN": {"vacuum_step_hafnia_less_silica_eV": -1.415, "slab_gap_eV": 3.073, "highest_filled_state_shares": {"Si": 0.0, "O": 0.94, "Hf": 0.04, "Sc": 0.01, "W": 0.0}, "lowest_empty_state_shares": {"Si": 0.02, "O": 0.4, "Hf": 0.01, "Sc": 0.02, "W": 0.56}, "threshold_shift_V": -0.56, "largest_force_left_eV_per_angstrom": 0.099, "dopants": {"Sc": {"effective_coordination_number": 4.96, "oxygen_bond_angstrom": 2.076, "share_of_its_oxygens_on_Si": 0.31, "share_of_its_oxygens_on_Hf": 0.31}, "W": {"effective_coordination_number": 4.36, "oxygen_bond_angstrom": 1.827, "share_of_its_oxygens_on_Si": 0.37, "share_of_its_oxygens_on_Hf": 0.21}}, "Si_O_Si_bridges": 42, "oxygens_on_one_Si": 12, "O_O_bonds": 0}, "structure_from_the_learned_potentials": {"cell_angstrom": [10.5, 10.5, 30.0], "elements": "Si Si O O O Si O Si Si O O Si O O Si O O O O O O Si O O Si Si Si Si O O O Si O O O O Si O Si O O O O O Si O O O Si O O Si O Si O O Si O O O Si O Si O O O O O Si O Si O O O O Hf O Hf O Hf O O Hf O Hf Hf O O Hf O O O Hf O Hf O Hf O O O Hf O Hf O Hf Hf O Hf O O O O O O O O O O O O Hf O O O O Hf Hf O O Hf O O O Hf Hf Hf O Hf O O Hf O O O O O O O Sc W O W O W O O Sc O O O O O O Sc O O O O W Sc", "tags": "01101100010001111011011010111101100111011111110010010011101000001100010021211111222212222112121221111122111221211121212122121212122221222111221111111111111111111111111111", "positions_angstrom": [[5.265, 9.789, 6.372], [7.484, 5.791, 9.46], [0.04, 2.039, 18.984], [4.364, 3.748, 6.777], [7.441, 2.376, 10.322], [10.057, 4.568, 10.493], [2.082, 4.79, 7.428], [4.171, 7.804, 8.386], [0.012, 1.104, 7.099], [1.96, 10.277, 12.112], [4.382, 6.175, 8.105], [0.307, 8.926, 6.108], [2.952, 1.602, 7.582], [7.379, 9.319, 11.948], [7.054, 2.42, 14.051], [6.957, 7.777, 14.037], [7.249, 1.48, 15.312], [5.263, 8.869, 7.75], [9.074, 0.539, 10.98], [6.868, 3.998, 14.514], [6.665, 4.502, 8.898], [4.736, 6.795, 10.889], [1.792, 2.926, 9.327], [0.81, 10.486, 6.211], [1.151, 8.962, 12.561], [8.231, 9.89, 6.345], [2.016, 6.147, 11.875], [6.165, 4.793, 15.739], [3.936, 4.095, 13.208], [10.043, 9.072, 12.331], [0.596, 0.721, 8.597], [4.532, 2.494, 16.841], [9.825, 0.848, 16.433], [3.448, 6.298, 5.736], [4.139, 8.991, 5.446], [6.247, 6.522, 10.301], [3.336, 0.319, 11.467], [8.213, 2.241, 12.92], [2.056, 1.378, 8.915], [3.447, 5.81, 11.119], [9.107, 8.458, 9.959], [1.682, 7.708, 11.655], [8.641, 5.399, 10.552], [3.596, 2.94, 15.618], [8.632, 2.048, 11.37], [3.489, 1.867, 11.919], [1.498, 8.148, 5.317], [10.365, 4.466, 8.904], [8.897, 9.453, 11.258], [6.758, 9.815, 5.686], [2.825, 8.132, 7.527], [6.192, 3.21, 9.765], [8.307, 6.558, 8.197], [2.994, 7.885, 5.92], [4.145, 7.993, 9.963], [2.959, 0.444, 9.876], [4.623, 2.915, 12.338], [8.932, 0.849, 6.736], [0.792, 5.275, 11.269], [9.318, 9.075, 5.418], [3.603, 5.219, 6.997], [0.397, 2.699, 6.989], [4.455, 2.186, 7.384], [5.073, 0.924, 6.547], [5.311, 3.642, 11.058], [9.839, 3.092, 11.106], [5.297, 2.321, 8.783], [10.45, 8.149, 7.526], [1.056, 3.74, 8.098], [5.677, 2.095, 13.238], [9.045, 8.014, 8.356], [8.076, 9.159, 7.778], [2.094, 5.688, 24.624], [5.053, 9.54, 14.457], [9.09, 5.688, 24.62], [9.056, 8.468, 19.273], [5.482, 7.17, 20.837], [3.855, 5.951, 20.427], [7.959, 9.308, 15.684], [7.314, 0.799, 20.477], [9.083, 2.879, 24.68], [2.088, 0.438, 24.63], [0.341, 1.73, 24.258], [0.345, 0.476, 22.674], [9.034, 3.394, 19.549], [9.096, 9.567, 23.16], [9.094, 0.439, 24.631], [0.34, 3.202, 22.871], [3.842, 6.978, 24.256], [9.743, 7.092, 14.874], [3.818, 7.573, 18.965], [5.591, 8.128, 24.683], [7.243, 6.087, 20.597], [5.587, 0.438, 24.616], [2.129, 8.621, 19.433], [7.349, 0.471, 22.673], [2.092, 4.316, 23.152], [9.103, 4.601, 21.124], [2.084, 4.529, 20.996], [2.787, 7.909, 16.507], [5.829, 3.605, 19.172], [5.657, 9.911, 20.937], [9.087, 4.313, 23.154], [7.328, 5.724, 22.674], [0.43, 6.015, 20.548], [3.835, 0.801, 20.59], [0.114, 4.613, 19.063], [5.585, 4.318, 23.156], [2.094, 2.88, 24.68], [2.575, 5.341, 18.716], [2.092, 8.13, 24.682], [1.481, 8.725, 14.103], [1.995, 9.881, 21.033], [5.494, 1.921, 20.468], [7.346, 8.448, 22.871], [9.038, 1.876, 20.954], [5.587, 5.686, 24.634], [9.196, 9.836, 20.878], [3.83, 0.469, 22.668], [5.586, 8.985, 17.231], [5.592, 9.56, 23.153], [5.584, 2.878, 24.68], [0.423, 7.572, 19.107], [3.843, 8.445, 22.863], [9.104, 7.069, 20.746], [3.837, 1.729, 24.25], [1.864, 3.524, 19.031], [3.839, 3.192, 22.855], [5.584, 4.552, 21.004], [7.341, 6.978, 24.258], [0.345, 8.448, 22.861], [0.346, 5.726, 22.669], [7.334, 3.198, 22.861], [0.291, 0.752, 20.602], [0.344, 6.982, 24.252], [2.093, 9.566, 23.154], [3.846, 5.722, 22.672], [5.569, 8.66, 19.265], [3.943, 2.806, 18.355], [3.728, 10.062, 19.055], [7.337, 1.732, 24.252], [9.097, 8.128, 24.683], [2.106, 5.356, 15.985], [7.555, 4.74, 19.096], [2.171, 7.164, 20.863], [1.346, 3.354, 14.163], [2.152, 1.887, 20.358], [7.436, 2.216, 18.921], [1.381, 7.177, 15.187], [5.884, 8.847, 13.031], [7.261, 7.554, 19.171], [8.25, 7.537, 15.712], [1.48, 2.669, 17.165], [2.696, 4.259, 14.611], [4.712, 5.467, 15.6], [5.02, 5.394, 18.704], [3.683, 6.199, 17.267], [4.976, 7.386, 12.396], [7.469, 10.067, 18.848], [4.976, 0.964, 16.737], [7.218, 5.992, 16.141], [0.571, 10.128, 18.801], [5.867, 3.539, 16.884], [3.949, 9.6, 16.285], [4.674, 9.98, 11.884], [2.112, 5.937, 13.518], [9.001, 7.693, 17.325], [2.102, 0.095, 16.55], [0.772, 0.993, 17.335], [6.954, 0.182, 16.754]]}, "structure_after_r2SCAN": {"cell_angstrom": [10.5, 10.5, 30.0], "elements": "Si Si O O O Si O Si Si O O Si O O Si O O O O O O Si O O Si Si Si Si O O O Si O O O O Si O Si O O O O O Si O O O Si O O Si O Si O O Si O O O Si O Si O O O O O Si O Si O O O O Hf O Hf O Hf O O Hf O Hf Hf O O Hf O O O Hf O Hf O Hf O O O Hf O Hf O Hf Hf O Hf O O O O O O O O O O O O Hf O O O O Hf Hf O O Hf O O O Hf Hf Hf O Hf O O Hf O O O O O O O Sc W O W O W O O Sc O O O O O O Sc O O O O W Sc", "tags": "01101100010001111011011010111101100111011111110010010011101000001100010021211111222212222112121221111122111221211121212122121212122221222111221111111111111111111111111111", "positions_angstrom": [[5.265, 9.789, 6.372], [7.498, 5.783, 9.455], [0.127, 2.008, 18.834], [4.364, 3.748, 6.777], [7.532, 2.323, 10.184], [10.066, 4.554, 10.489], [2.082, 4.79, 7.428], [4.171, 7.804, 8.386], [0.012, 1.104, 7.099], [2.023, 10.242, 12.079], [4.382, 6.175, 8.105], [0.307, 8.926, 6.108], [2.952, 1.602, 7.582], [7.444, 9.306, 11.899], [7.118, 2.341, 13.963], [7.029, 7.7, 13.94], [7.376, 1.43, 15.228], [5.263, 8.869, 7.75], [9.158, 0.494, 10.893], [6.946, 3.93, 14.375], [6.665, 4.502, 8.898], [4.75, 6.77, 10.866], [1.799, 2.925, 9.324], [0.81, 10.486, 6.211], [1.213, 8.928, 12.521], [8.231, 9.89, 6.345], [2.05, 6.115, 11.822], [6.262, 4.734, 15.6], [4.036, 4.055, 13.136], [10.106, 9.046, 12.3], [0.596, 0.721, 8.597], [4.643, 2.448, 16.712], [9.965, 0.808, 16.238], [3.448, 6.298, 5.736], [4.139, 8.991, 5.446], [6.266, 6.526, 10.287], [3.39, 0.274, 11.41], [8.231, 2.146, 12.803], [2.056, 1.378, 8.915], [3.47, 5.767, 11.055], [9.141, 8.421, 9.95], [1.73, 7.677, 11.606], [8.643, 5.37, 10.552], [3.692, 2.878, 15.503], [8.692, 1.994, 11.268], [3.555, 1.823, 11.854], [1.498, 8.148, 5.317], [10.365, 4.466, 8.904], [8.966, 9.428, 11.228], [6.758, 9.815, 5.686], [2.825, 8.132, 7.527], [6.253, 3.176, 9.73], [8.307, 6.558, 8.197], [2.994, 7.885, 5.92], [4.153, 7.983, 9.961], [2.974, 0.416, 9.835], [4.701, 2.838, 12.307], [8.932, 0.849, 6.736], [0.805, 5.257, 11.256], [9.318, 9.075, 5.418], [3.603, 5.219, 6.997], [0.397, 2.699, 6.989], [4.455, 2.186, 7.384], [5.073, 0.924, 6.547], [5.445, 3.572, 11.072], [9.883, 3.065, 11.074], [5.297, 2.321, 8.783], [10.45, 8.149, 7.526], [1.056, 3.74, 8.098], [5.703, 1.984, 13.232], [9.045, 8.014, 8.356], [8.076, 9.159, 7.778], [2.195, 5.708, 24.479], [5.209, 9.541, 14.392], [9.191, 5.708, 24.476], [9.15, 8.452, 19.126], [5.569, 7.172, 20.699], [3.945, 5.938, 20.291], [8.105, 9.232, 15.547], [7.423, 0.794, 20.324], [9.184, 2.898, 24.535], [2.19, 0.457, 24.485], [0.442, 1.749, 24.113], [0.446, 0.496, 22.53], [9.14, 3.389, 19.41], [9.197, 9.586, 23.016], [9.196, 0.459, 24.487], [0.441, 3.222, 22.727], [3.943, 6.997, 24.111], [9.839, 6.987, 14.731], [3.911, 7.549, 18.828], [5.692, 8.147, 24.538], [7.336, 6.087, 20.453], [5.688, 0.457, 24.472], [2.226, 8.601, 19.292], [7.45, 0.49, 22.529], [2.194, 4.335, 23.008], [9.22, 4.61, 20.975], [2.181, 4.533, 20.856], [2.882, 7.875, 16.403], [5.931, 3.592, 19.039], [5.766, 9.917, 20.795], [9.188, 4.333, 23.01], [7.429, 5.744, 22.529], [0.525, 6.006, 20.398], [3.935, 0.79, 20.445], [0.223, 4.597, 18.916], [5.686, 4.337, 23.012], [2.195, 2.899, 24.536], [2.687, 5.32, 18.593], [2.193, 8.15, 24.537], [1.555, 8.675, 14.056], [2.1, 9.884, 20.887], [5.586, 1.915, 20.328], [7.447, 8.468, 22.726], [9.145, 1.884, 20.82], [5.688, 5.705, 24.49], [9.288, 9.84, 20.726], [3.931, 0.488, 22.524], [5.677, 8.913, 17.096], [5.694, 9.579, 23.008], [5.685, 2.898, 24.536], [0.524, 7.555, 18.966], [3.944, 8.464, 22.718], [9.201, 7.07, 20.599], [3.938, 1.748, 24.105], [1.97, 3.51, 18.878], [3.94, 3.212, 22.711], [5.678, 4.554, 20.863], [7.442, 6.997, 24.113], [0.446, 8.468, 22.716], [0.447, 5.745, 22.524], [7.435, 3.218, 22.717], [0.392, 0.746, 20.458], [0.446, 7.001, 24.107], [2.194, 9.585, 23.01], [3.947, 5.741, 22.527], [5.649, 8.636, 19.141], [4.047, 2.786, 18.214], [3.841, 10.037, 18.919], [7.438, 1.751, 24.107], [9.198, 8.147, 24.539], [2.208, 5.3, 15.912], [7.653, 4.728, 18.976], [2.266, 7.164, 20.726], [1.449, 3.288, 14.046], [2.255, 1.884, 20.208], [7.537, 2.21, 18.8], [1.459, 7.115, 15.121], [5.961, 8.8, 12.955], [7.352, 7.551, 19.041], [8.358, 7.457, 15.581], [1.567, 2.645, 17.03], [2.779, 4.212, 14.516], [4.813, 5.415, 15.468], [5.133, 5.386, 18.572], [3.8, 6.176, 17.137], [4.981, 7.356, 12.376], [7.582, 10.059, 18.685], [5.09, 0.919, 16.639], [7.337, 5.902, 16.005], [0.668, 10.114, 18.663], [5.976, 3.494, 16.751], [4.034, 9.568, 16.17], [4.734, 9.935, 11.813], [2.186, 5.885, 13.454], [9.101, 7.599, 17.2], [2.213, 0.064, 16.446], [0.868, 0.966, 17.196], [7.043, 0.08, 16.608]]}, "run_times": ["melt and quench of 2 cells with the learned potential PET-MAD, 64 runs (170 atoms): 4,254 to 5,451 s each on 4 vCPUs (AMD EPYC).", "r²SCAN relaxation, 128 runs (170 atoms): 150 to 1,060 s each on 16 vCPUs (AMD EPYC, Intel Xeon).", "HSE06 single point, 4 runs (170 atoms): 448 to 1,343 s each on 16 vCPUs (AMD EPYC, Intel Xeon)."]}